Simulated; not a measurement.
{"formula": "Tl2PbHgCl4", "space_group": "C2/m", "property": "relaxed structure and formation energy", "method": {"name": "r²SCAN+rVV10", "program": "dft"}, "notes": ["A learned potential took the relaxation's first steps, and DFT finished it. No distortion of lower symmetry was looked for, except any that an order of spins or orbitals brings, so the crystal may be unstable against one.", "The values with spin–orbit coupling rest on a further run, with no atom moved. All the others leave it out. In our tests on four compounds of Pb, formation energies lay 0.12 eV per atom below measured enthalpies on average without the coupling, and 0.03 below with it.", "The hull is built from a list of measured and predicted phases of these elements, in the same method. Most of those were relaxed by a learned potential and then loosely by DFT, which in a few left the potential's cell as it was.", "Without spin–orbit coupling, which lowers free atoms of Tl, Pb, Bi and Po, the cohesive energy is too high.", "A label such as Cl1 counts that element's sites, in the structure's order.", "The formation energy is relative to hcp Tl, fcc Pb, solid Hg and Cl₂ molecules.", "Our list of phases has no other structure of this formula, so none was compared.", "Without spin–orbit coupling, the gap in r²SCAN+rVV10 of a halide of Tl or Pb is typically about 10% too narrow.", "With spin–orbit coupling a gap in r²SCAN+rVV10 is usually too narrow, so it needn't be nearer the real one than the gap without."], "structure": {"cell": {"a": 12.829, "b": 4.393, "c": 8.941, "beta": 110.38}, "sites": [["Tl", "4i", 0.1924, 0, 0.7017], ["Pb", "2a", 0, 0, 0], ["Hg", "2d", 0, 0.5, 0.5], ["Cl", "4i", 0.1491, 0, 0.3241], ["Cl", "4i", 0.3725, 0, 0.0634]], "relaxed_in": "r²SCAN+rVV10", "before_relaxation": {"source": "a calculated one from the Alexandria database", "space_group": "C2/m", "cell": {"a": 14.151, "b": 4.399, "c": 9.097, "beta": 111.49}, "sites": [["Tl", "4i", 0.2058, 0, 0.7081], ["Pb", "2a", 0, 0, 0], ["Hg", "2d", 0, 0.5, 0.5], ["Cl", "4i", 0.1502, 0, 0.3193], ["Cl", "4i", 0.3811, 0, 0.0633]]}}, "values": {"formation_energy_eV_per_atom": -1.111, "energy_above_hull_meV_per_atom": 52, "cohesive_energy_eV_per_atom": 2.84, "band_gap_eV": 2.01, "gap_is_direct": false, "least_direct_gap_eV": 2.67, "density_g_per_cm3": 6.74, "volume_Å3_per_atom": 29.52, "magnetic_order": "none", "formation_energy_with_spin_orbit_eV_per_atom": -1.021, "band_gap_with_spin_orbit_eV": 1.81, "least_direct_gap_with_spin_orbit_eV": 2.4, "dimensions_of_bonding": 3, "is_polar": false, "nearest_neighbours_Å": {"Pb–Cl": 2.86, "Tl–Cl": 3.06, "Tl–Hg": 3.33}, "neighbours": {"Tl": "6 Cl at 3.06 to 3.34 Å and 2 Hg at 3.33 Å", "Pb": "6 Cl (2 at 2.86 and 4 at 2.91 Å) [PbCl₆ octahedron, angles 82 to 98°]", "Hg": "4 Tl at 3.33 Å", "Cl1": "1 Pb at 2.86 Å and 3 Tl (2 at 3.06 and 1 at 3.23 Å)", "Cl2": "2 Pb at 2.91 Å (98° apart) and 3 Tl (1 at 3.25 and 2 at 3.34 Å)"}, "lowest_mixture_of_other_formulas": [{"formula": "TlPb2Cl5", "space_group": "P2_1/c", "share_of_atoms": 0.5, "formation_energy_eV_per_atom": -1.416, "structure_is_from": "the Materials Project"}, {"formula": "TlCl", "space_group": "Pm-3m", "share_of_atoms": 0.375, "formation_energy_eV_per_atom": -1.214, "structure_is_from": "the Materials Project"}, {"formula": "Hg", "share_of_atoms": 0.125}], "energy_above_that_mixture_meV_per_atom": 52}, "notes_on_the_results": {"notes": ["Through its 6 Cl, Tl shares edges with 6 Tl and 3 Pb, and corners with 3 Pb. Through its 6 Cl, Pb shares edges with 6 Tl and 2 Pb, and corners with 6 Tl. That count leaves out Hg.", "No moments survive from a start with parallel spins.", "The band gap is indirect, from Γ to the zone-boundary point k = (0.5, 0.5, −0.5). The least direct gap lies at the zone-boundary point k = (0.5, 0.5, −0.5). Here k is in the reciprocal axes of the conventional cell."], "on_the_method": {"known_error": "On compounds with a large volume per atom in our tests, it missed measured formation enthalpies by 0.06 eV per atom and volumes by 1.7% on average. Its competing phases and elements may have used any of our builds. Put on one zero, their energies agreed within 0.13 meV per atom in nine of ten, but about one magnetic run in fifty ended in another state."}}, "run_times": {"relaxation_and_ground_state": ["The learned potential PET-MAD, first guess at the structure, which DFT may not use (8 atoms): 18 s on 4 vCPUs (AMD EPYC).", "r²SCAN+rVV10 single point, 2 runs (8 atoms): 4 s (30 k-points) and 7 s (36 k-points, spin-polarised) on 4 vCPUs (AMD EPYC).", "r²SCAN+rVV10 relaxation (8 atoms, 36 k-points, 8 steps): 11 s on 4 vCPUs (AMD EPYC).", "r²SCAN+rVV10 relaxation (8 atoms, 200 k-points, 2 steps): 9 s on 16 vCPUs (Intel Xeon).", "r²SCAN+rVV10 single point with band energies (8 atoms, 36 k-points, bands at 98 k-points): 8 s on 16 vCPUs (Intel Xeon).", "r²SCAN+rVV10 single point with band energies (8 atoms, 36 k-points, bands at 28 k-points): 7 s on 4 vCPUs (AMD EPYC).", "r²SCAN+rVV10+SOC single point with band energies, 2 runs (8 atoms, 30 k-points): 4 s (bands at 10 k-points) and 16 s (with a search for the band edges over many further k-points) on 16 vCPUs.", "Together these used 13 vCPU-minutes."]}}